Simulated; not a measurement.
{"formula": "C7H11ClN2OS", "space_group": "C2", "property": "Bader charges", "method": {"name": "r²SCAN+rVV10, with Bader's analysis of the density", "program": "our DFT code", "known_error": "In our tests on over 100 crystals, our DFT code's and VASP's mean charges of an element differed by 0.01 e in the median, and by about 0.3 e at most, in perchlorates, where our DFT code's match a calculation with all the electrons."}, "notes": ["Sites are numbered by element in the order of the structure's list, and are given only where an element's atoms differ by 0.05 e or more.", "A Bader charge is not an oxidation state: in a salt it's usually smaller, and in an alloy it also counts how the atoms share the space.", "Our own script averages the atoms' charges, and gives any maximum of the density on a bond between two like atoms of a non-metal or metalloid to those atoms.", "The remaining notes are on the crystal's structure and ground state.", "In a crystal of molecules, the gap in r²SCAN+rVV10 was typically 35 to 45% narrower than by G₀W₀ in our tests."], "values": {"mean_charges_e": {"C": 0.38, "H": 0.15, "O": -1.18, "N": -1.32, "S": 0.33, "Cl": -0.78}, "charges_of_unlike_sites_e": {"C1": 0.38, "C2": 0.38, "C3": 0.31, "C4": 0.27, "C5": 0.84, "C6": 0.6, "C7": -0.1, "H1": 0.12, "H2": 0.08, "H3": 0.09, "H4": 0.15, "H5": 0.17, "H6": 0.09, "H7": 0.08, "H8": 0.6, "H9": 0.05, "H10": 0.08, "H11": 0.11}, "mean_basin_volumes_Å3": {"C": 8.6, "H": 5.7, "O": 17.2, "N": 10.6, "S": 25.6, "Cl": 33.8}}, "structure": {"cell": {"a": 17.075, "b": 8.317, "c": 6.54, "beta": 95.16}, "sites": [["C", "4c", 0.0306, 0, 0.2391], ["C", "4c", 0.029, 0.163, 0.2381], ["C", "4c", 0.0771, 0.3745, 0.7474], ["C", "4c", 0.0721, 0.7822, 0.7396], ["C", "4c", 0.0922, 0.0766, 0.7294], ["C", "4c", 0.1655, 0.3786, 0.8068], ["C", "4c", 0.2091, 0.2768, 0.6621], ["H", "4c", 0.0205, 0.7051, 0.74], ["H", "4c", 0.046, 0.4406, 0.8594], ["H", "4c", 0.064, 0.4295, 0.5961], ["H", "4c", 0.0776, 0.9146, 0.2282], ["H", "4c", 0.0744, 0.2513, 0.2225], ["H", "4c", 0.1016, 0.7594, 0.601], ["H", "4c", 0.112, 0.7582, 0.8763], ["H", "4c", 0.1681, 0.4089, 0.1005], ["H", "4c", 0.1845, 0.5037, 0.7877], ["H", "4c", 0.193, 0.3109, 0.5028], ["H", "4c", 0.2275, 0.7857, 0.3034], ["O", "4c", 0.185, 0.3242, 0.0088], ["N", "4c", 0.0479, 0.2091, 0.7435], ["N", "4c", 0.0452, 0.948, 0.742], ["S", "4c", 0.1906, 0.0632, 0.6965], ["Cl", "4c", 0.1127, 0.5771, 0.268]], "relaxed_in": "r²SCAN+rVV10", "starting_structure": "a measured one from the Crystallography Open Database"}, "ground_state": {"method": "r²SCAN+rVV10", "program": "our DFT code", "energy_above_hull_meV_per_atom": 208, "magnetic_order": "none"}, "notes_on_the_results": {"notes": ["The basins leave out 5% of the cell, where the density is under 0.001 electrons per bohr³."]}, "run_times": {"this_property": ["Our DFT code, r²SCAN+rVV10 single point with Bader charges (46 atoms, 90 k-points): 58 s on 16 vCPUs (Intel Xeon)."]}}